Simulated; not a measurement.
{"formula": "Ag4SnSe5", "space_group": "I4/m", "property": "band gap", "method": {"name": "HSE06, without phonons or spin–orbit coupling, but for the values that name the coupling", "program": "dft", "known_error": "In our tests HSE06 closed several narrow gaps, of up to 0.3 eV, and an optical one of 0.75 eV. A zero can also be false where the real crystal has a lower symmetry."}, "notes": ["The calculation keeps the crystal's symmetry, so it could miss a gap that needs orbitals or charges to order, or atoms to pair."], "values": {"band_gap_eV": 0.0, "band_gap_with_spin_orbit_eV": 0.0}, "structure": {"cell": {"a": 8.873, "c": 5.532}, "sites": [["Ag", "8h", 0.2085, 0.3911, 0], ["Sn", "2a", 0, 0, 0], ["Se", "2b", 0, 0, 0.5], ["Se", "8h", 0.0771, 0.7079, 0]], "relaxed_in": "r²SCAN", "starting_structure": "a calculated one from the Alexandria database"}, "ground_state": {"method": "r²SCAN", "program": "dft", "energy_above_hull_meV_per_atom": 32, "band_gap_eV": 0.0, "band_gap_with_spin_orbit_eV": 0.0, "magnetic_order": "none"}, "notes_on_the_results": {"notes": ["When HSE06 is made self-consistent with spin–orbit coupling, there is still no gap."]}, "run_times": {"this_property": ["HSE06 single point with band energies (10 atoms, 81 k-points, bands at 9 k-points): 20 s on 16 vCPUs (AMD EPYC).", "HSE06 single point (10 atoms, 81 k-points): 14 s on 16 vCPUs (AMD EPYC).", "r²SCAN+SOC single point with band energies (10 atoms, 160 k-points, with a search for the band edges over many further k-points): 35 s on 16 vCPUs (Intel Xeon).", "HSE06+SOC single point with band energies (10 atoms, 81 k-points, bands at 2 k-points): 2.5 min on 32 vCPUs (AMD EPYC).", "Together these used 98 vCPU-minutes."]}}